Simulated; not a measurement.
{"formula": "Rb3Y3PtO8", "space_group": "R-3m", "property": "band gap", "method": {"name": "HSE06, without phonons or spin–orbit coupling, but for the values that name the coupling", "program": "dft", "known_error": "We have no test on such crystals, and in our tests on nine compounds of Pd, Pt or Ir without moments, none an oxide, fluoride or chloride, HSE06 missed the measured gap by 0.3 eV on average, either way."}, "notes": ["If this gap lies between the filled and the empty d levels of Pt, excitations within that shell can absorb light far below it.", "The change that spin–orbit coupling makes to the gap is from HSE06 made self-consistent with it.", "Coordinates of k are in the reciprocal axes of the conventional cell."], "values": {"band_gap_eV": 3.35, "gap_type": "direct", "valence_top_at": "zone-boundary point k = (0, 0.5, 1)", "conduction_bottom_at": "zone-boundary point k = (0, 0.5, 1)", "least_direct_gap_eV": 3.35, "band_gap_with_spin_orbit_eV": 3.26, "least_direct_gap_with_spin_orbit_eV": 3.26}, "structure": {"cell": {"a": 6.768, "c": 19.565}, "sites": [["Rb", "9d", 0.5, 0, 0.5], ["Y", "9e", 0.5, 0, 0], ["Pt", "3a", 0, 0, 0], ["O", "6c", 0, 0, 0.2762], ["O", "18h", 0.1539, 0.8461, 0.0551]], "relaxed_in": "r²SCAN", "starting_structure": "a calculated one from the Alexandria database"}, "ground_state": {"method": "r²SCAN", "program": "dft", "energy_above_hull_meV_per_atom": 44, "band_gap_eV": 2.05, "band_gap_with_spin_orbit_eV": 1.94, "magnetic_order": "none"}, "run_times": {"this_property": ["HSE06 single point with band energies (15 atoms, 50 k-points, bands at 2 k-points): 31 s on 16 vCPUs (Intel Xeon).", "HSE06 single point (15 atoms, 16 k-points): 12 s on 16 vCPUs (Intel Xeon).", "HSE06+SOC single point (15 atoms, 16 k-points): 68 s on 16 vCPUs (Intel Xeon).", "Together these used 30 vCPU-minutes."]}}